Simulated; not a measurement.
{"material": "amorphous Hf₄₄Y₃₆Ta₂₀ oxide", "family": "amorphous high-κ oxides", "design": {"base": "Hf", "second": "Y", "second_percent": 36, "third": "Ta", "third_percent": 20, "fourth": null, "fourth_percent": 0, "nitrogen": 0}, "nominal_atomic_percent": {"Hf": 15.07, "O": 65.75, "Ta": 6.85, "Y": 12.33}, "method": "One cell of this glass, which learned potentials quenched from the melt and DFT then relaxed. One cell's values scatter about the glass's. Springs kept the hot anions from pairing. So fast a quench leaves more disorder than a real glass has, and the composition may really crystallise or unmix. VASP then calculated the cells in r²SCAN+rVV10 at one k-point, without spin. A cell counts as relaxed if no force is over 0.15 eV/Å. A learned potential proposes how the ions follow a strain or a field, and directions in which it slides are pinned. That can leave one cell's modulus a fifth too high. The moduli are Voigt's averages, an upper bound. Neighbours are counted within 1.32 times the cation's usual distance to its three nearest anions, and their means are over the cations. The mean bond length averages each kind of bond's median. The formation energy is from the elements' crystals and molecules, whose runs had their own cutoff and k-meshes, with no correction. The electrons' responses are plain r²SCAN's. The spectrum is of independent electrons on a finer mesh, with the empty bands raised by HSE06's shift. Tauc's line is fitted where α is 30,000 to 200,000 per cm, and no gap is given where it ends well below the cells' lowest transitions. The index is at 633 nm, from ε∞ in a finite field, with that spectrum's dispersion.", "check_against_measurements": {"summary": "Against measurements on dense films and bulk glasses of oxides and oxynitrides, this method's mean error, and its root-mean-square error in a change, were: density 1% low and 5% (45 cases); Young's modulus 18% low and 21% (29 cases); index 1% high and 3% (34 cases); dielectric constant κ 3% low and 37% (76 cases); Tauc gap 13% low and 23% (31 cases, and 1 with no value). Over amorphous materials of all sorts, they were 1% high and 2% for 50 bond lengths, and 1% high and 13% for 53 coordination numbers. No formation energy or thermal conductivity was compared.", "properties": {"density": {"bar": "met", "least_change_taken_as_resolved": "12%"}, "Young's modulus": {"bar": "missed, with an error in a change of 21% (23% among films), against a bar of 11% and 64% for predicting no change", "least_change_taken_as_resolved": "26%"}, "refractive index": {"bar": "missed, with an error in a change of 4.1% among films, against a bar of 3.5% and 19% for predicting no change", "least_change_taken_as_resolved": "7%"}, "dielectric constant κ": {"bar": "missed, with an error in a change of 37% (45% among films), against a bar of 15% and 90% for predicting no change", "least_change_taken_as_resolved": "57%"}, "Tauc gap": {"bar": "missed, with an error in a change of 23%, against a bar of 9% and 39% for predicting no change", "least_change_taken_as_resolved": "26%"}, "mean bond length": {"bar": "missed, with an error in a change of 2.7% among films, against a bar of 2% and 22% for predicting no change", "least_change_taken_as_resolved": "4%"}, "mean coordination number": {"bar": "missed, with an error in a change of 13% (15% among films), against a bar of 10% and 69% for predicting no change", "least_change_taken_as_resolved": "17%"}}}, "atoms_in_the_cell": {"Hf": 15, "O": 67, "Ta": 7, "Y": 13}, "density_g_per_cm3": 7.488, "youngs_modulus_gpa": 119.165, "mean_coordination": 6.257, "mean_bond_length_angstrom": 2.155, "formation_energy_ev_per_atom": -3.632, "static_dielectric_constant": 17.225, "refractive_index": 2.032, "tauc_gap_ev": 5.385, "bulk_modulus_gpa": 109.536, "shear_modulus_gpa": 45.183, "electronic_dielectric_constant": 4.005, "hse06_gap_between_levels_at_gamma_ev": 5.269, "failures": [], "structure_from_the_learned_potential": {"cubic_cell_side_angstrom": 11.128, "positions_angstrom": {"Hf": [[10.155, 11.034, 11.0], [5.542, 8.908, 4.756], [3.359, 8.858, 7.876], [9.066, 10.552, 7.794], [3.236, 5.188, 0.296], [10.487, 5.536, 0.588], [4.45, 7.883, 1.675], [7.068, 1.734, 10.002], [0.411, 10.983, 5.946], [9.627, 8.398, 1.311], [3.649, 3.075, 8.738], [8.57, 2.676, 1.479], [1.045, 5.285, 6.943], [6.975, 5.886, 2.313], [6.97, 5.82, 5.824]], "O": [[10.15, 2.69, 3.354], [8.354, 4.337, 2.599], [4.544, 4.956, 9.438], [2.155, 9.315, 9.391], [2.707, 4.007, 1.931], [8.068, 3.576, 5.366], [2.816, 6.753, 2.593], [10.344, 7.461, 10.517], [6.489, 10.445, 4.054], [8.75, 6.568, 1.412], [0.442, 1.316, 10.497], [11.079, 5.076, 2.882], [0.13, 9.759, 0.953], [3.619, 0.702, 1.524], [5.319, 1.675, 5.907], [5.623, 9.226, 0.629], [5.425, 2.192, 8.896], [1.294, 5.732, 0.02], [8.536, 8.623, 8.361], [10.884, 6.627, 7.74], [7.096, 7.839, 5.589], [2.601, 6.957, 7.449], [2.666, 3.537, 10.359], [1.928, 10.141, 6.912], [8.892, 1.493, 10.827], [7.521, 6.818, 9.94], [8.12, 2.906, 8.722], [7.175, 3.403, 0.175], [8.748, 6.094, 4.559], [7.38, 11.021, 9.084], [10.916, 4.36, 5.511], [10.494, 10.218, 9.299], [4.989, 7.541, 8.401], [3.085, 9.429, 0.951], [5.934, 4.84, 7.287], [3.154, 0.907, 10.135], [9.524, 5.139, 9.866], [3.071, 1.515, 7.5], [7.348, 1.587, 2.68], [4.806, 6.458, 5.725], [6.236, 5.121, 4.008], [9.625, 0.672, 4.852], [4.724, 9.593, 6.491], [8.47, 9.655, 0.235], [0.647, 3.908, 8.191], [4.005, 8.883, 3.429], [0.522, 10.379, 3.93], [0.216, 7.611, 4.614], [1.983, 5.416, 4.735], [1.15, 1.401, 2.555], [0.238, 7.346, 1.797], [10.331, 3.549, 0.607], [3.505, 0.148, 4.561], [3.532, 7.137, 11.092], [3.096, 4.402, 7.246], [8.26, 5.909, 7.513], [8.888, 9.165, 2.965], [5.935, 0.573, 0.241], [10.099, 9.597, 6.352], [6.24, 7.691, 2.849], [9.441, 0.521, 1.849], [4.717, 10.052, 9.236], [3.452, 3.151, 4.432], [5.094, 5.702, 1.535], [7.572, 0.035, 6.565], [10.695, 0.819, 7.515], [1.355, 1.644, 5.295]], "Ta": [[1.052, 6.561, 3.405], [9.405, 4.313, 4.349], [10.586, 0.736, 3.274], [9.333, 6.897, 8.821], [4.267, 10.797, 0.002], [3.412, 1.649, 5.552], [4.337, 5.953, 7.584]], "Y": [[7.052, 4.795, 9.254], [1.468, 8.072, 11.008], [2.111, 2.082, 0.702], [1.428, 0.181, 8.837], [7.319, 1.394, 4.885], [1.277, 3.363, 3.81], [10.215, 3.046, 9.41], [9.211, 8.288, 4.907], [2.514, 10.471, 2.864], [5.644, 0.236, 7.57], [6.705, 8.798, 9.761], [7.188, 10.58, 1.98], [4.052, 5.159, 3.779]]}}, "structure_relaxed_by_dft": {"cubic_cell_side_angstrom": 11.103, "positions_angstrom": {"Hf": [[10.127, 11.01, 10.981], [5.524, 8.863, 4.751], [3.342, 8.828, 7.852], [9.041, 10.538, 7.796], [3.227, 5.184, 0.31], [10.46, 5.515, 0.589], [4.443, 7.862, 1.67], [7.044, 1.737, 9.984], [0.4, 10.981, 5.944], [9.602, 8.382, 1.311], [3.617, 3.062, 8.718], [8.576, 2.665, 1.475], [1.071, 5.267, 6.914], [6.962, 5.853, 2.283], [6.966, 5.8, 5.791]], "O": [[10.118, 2.674, 3.347], [8.348, 4.33, 2.585], [4.533, 4.948, 9.388], [2.153, 9.293, 9.375], [2.684, 4.004, 1.951], [8.045, 3.589, 5.362], [2.807, 6.73, 2.562], [10.313, 7.449, 10.504], [6.463, 10.416, 4.057], [8.736, 6.555, 1.419], [0.439, 1.315, 10.476], [11.033, 5.072, 2.89], [0.137, 9.759, 0.984], [3.603, 0.694, 1.535], [5.307, 1.674, 5.886], [5.612, 9.224, 0.638], [5.408, 2.214, 8.878], [1.286, 5.727, 0.028], [8.521, 8.603, 8.346], [10.872, 6.594, 7.733], [7.098, 7.83, 5.567], [2.595, 6.931, 7.414], [2.677, 3.539, 10.36], [1.916, 10.119, 6.901], [8.879, 1.503, 10.784], [7.5, 6.795, 9.924], [8.104, 2.883, 8.681], [7.162, 3.412, 0.173], [8.735, 6.097, 4.532], [7.354, 10.998, 9.071], [10.903, 4.343, 5.505], [10.487, 10.178, 9.285], [4.974, 7.528, 8.378], [3.078, 9.4, 0.938], [5.925, 4.814, 7.243], [3.145, 0.926, 10.112], [9.508, 5.113, 9.845], [3.08, 1.487, 7.485], [7.328, 1.598, 2.675], [4.821, 6.466, 5.691], [6.227, 5.09, 3.974], [9.6, 0.677, 4.858], [4.71, 9.568, 6.474], [8.451, 9.639, 0.231], [0.706, 3.883, 8.182], [3.986, 8.85, 3.418], [0.509, 10.348, 3.948], [0.225, 7.601, 4.628], [1.982, 5.404, 4.73], [1.13, 1.381, 2.551], [0.235, 7.336, 1.799], [10.339, 3.523, 0.618], [3.484, 0.136, 4.537], [3.531, 7.127, 11.049], [3.103, 4.379, 7.201], [8.239, 5.91, 7.485], [8.876, 9.18, 2.963], [5.916, 0.588, 0.241], [10.076, 9.594, 6.355], [6.225, 7.657, 2.839], [9.396, 0.535, 1.821], [4.692, 10.038, 9.218], [3.44, 3.141, 4.419], [5.07, 5.685, 1.514], [7.547, 0.026, 6.551], [10.654, 0.847, 7.523], [1.344, 1.651, 5.295]], "Ta": [[1.05, 6.55, 3.406], [9.392, 4.311, 4.335], [10.541, 0.714, 3.264], [9.319, 6.879, 8.804], [4.253, 10.772, 0.008], [3.401, 1.638, 5.534], [4.343, 5.927, 7.562]], "Y": [[7.039, 4.773, 9.222], [1.46, 8.052, 10.985], [2.092, 2.081, 0.706], [1.423, 0.175, 8.829], [7.301, 1.395, 4.882], [1.275, 3.345, 3.787], [10.203, 3.01, 9.355], [9.192, 8.295, 4.904], [2.48, 10.425, 2.851], [5.618, 0.243, 7.553], [6.687, 8.776, 9.738], [7.16, 10.563, 1.985], [4.048, 5.138, 3.764]]}}, "run_times": ["melt and quench on the learned potential PET-MAD-S 1.6 (with VASP's single points, to correct its pressure), 6 runs (96 to 102 atoms): 8,021 to 13,708 s each on 4 vCPUs (AMD EPYC).", "r²SCAN+rVV10 relaxation in VASP, 6 runs (96 to 102 atoms): 534 to 3,832 s each on 16 vCPUs (AMD EPYC).", "r²SCAN response to a field in VASP, 4 runs (96 to 102 atoms): 1,324 to 2,519 s each on 16 vCPUs (AMD EPYC, Intel Xeon).", "r²SCAN+rVV10 force constants in VASP, 4 runs (96 to 102 atoms): 577 to 818 s each on 16 vCPUs (AMD EPYC).", "r²SCAN+rVV10 elastic constants in VASP, 6 runs (96 to 102 atoms): 973 to 1,851 s each on 16 vCPUs (AMD EPYC).", "HSE06 levels in VASP, 4 runs (96 to 102 atoms): 271 to 591 s each on 16 vCPUs (AMD EPYC, Intel Xeon).", "r²SCAN optical spectrum in VASP, 4 runs (96 to 102 atoms): 630 to 1,066 s each on 16 vCPUs (AMD EPYC)."]}